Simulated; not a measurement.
{"formula": "FePd5Cu6", "space_group": "Immm", "property": "magnetic ground state among collinear orders", "method": {"name": "r²SCAN", "program": "dft", "known_error": "On metals of V to Ni other than oxides and halides in our tests, it told rightly whether a magnet has a net moment or is an antiferromagnet in 82 of 96, made strong magnets' net moments 14% too large on average, and gave moments to 13 of 22 that have no magnetic order. Its competing phases and elements may have used any of our builds. Put on one zero, their energies agreed within 0.13 meV per atom in nine of ten, but about one magnetic run in fifty ended in another state."}, "notes": ["The moments are spins alone, and a site's is that within a sphere whose radius is about 0.4 of its atom's shortest bond.", "A label such as Pd2 counts that element's sites, in the structure's order.", "Moments that are too large can reverse the polarisation's sign, as they do in iron.", "r²SCAN puts the magnetic metals Cr, Fe and Co too low in energy beside many of their compounds, so one that has been made can seem unstable, most of all where that element is among its competing phases.", "In our tests r²SCAN made most magnetic metals' net moments too large, a few by over half. A weak moment can be several times too large, and even a large one may not be real."], "caution": "Some of these results are doubtful; see the notes after them.", "structure": {"cell": {"a": 3.84, "b": 7.092, "c": 11.554}, "sites": [["Fe", "2a", 0, 0, 0], ["Pd", "2d", 0.5, 0, 0.5], ["Pd", "4i", 0, 0, 0.3293], ["Pd", "4j", 0.5, 0, 0.1555], ["Cu", "4h", 0, 0.2428, 0.5], ["Cu", "8l", 0, 0.252, 0.1664]], "relaxed_in": "r²SCAN", "starting_structure": "a calculated one from the Alexandria database"}, "values": {"magnetic_order": "ferromagnetic", "kind_of_order_is_decided_in_this_method": true, "net_moment_μB_per_formula_unit": 4.17, "magnetisation_T": 0.31, "site_moments_μB": {"Fe": 3.46, "Pd2": 0.04, "Pd3": 0.19, "Cu1": 0.06, "Cu2": 0.06}, "spin_polarisation_at_fermi_level_percent": -44, "list_of_orders": [{"order": "parallel spins", "energy_meV_per_magnetic_atom": 0}, {"order": "spins opposed in none of the Fe–Fe pairs at 3.84 Å, 1/4 at 7.05 Å and half at 7.09 Å", "energy_meV_per_magnetic_atom": 11.3}, {"order": "spins opposed in none of the Fe–Fe pairs at 3.84 Å, all at 7.05 Å and none at 7.09 Å", "energy_meV_per_magnetic_atom": 13.2}, {"order": "spins opposed in none of the Fe–Fe pairs at 3.84 Å, half at 7.05 Å and all at 7.09 Å", "energy_meV_per_magnetic_atom": 17.3}, {"order": "spins opposed in all of the Fe–Fe pairs at 3.84 Å, half at 7.05 Å and none at 7.09 Å", "energy_meV_per_magnetic_atom": 67}]}, "ground_state": {"method": "r²SCAN", "program": "dft", "energy_above_hull_meV_per_atom": 62}, "notes_on_the_results": {"notes": ["By their coarse meshes of k-points, the list's energies can be several meV off.", "The polarisation is averaged over about 0.1 eV, and is negative since it favours the minority spin.", "This is the lowest state found from seven collinear starts. The list's distances and energies, per Fe, are from rougher runs with fewer k-points, on the structure relaxed from parallel spins. With the full k-points, and relaxed only where that promised a gain, the best other state of short period (spins opposed in none of the pairs at 3.84 Å, all at 7.05 Å and none at 7.09 Å) lies 13.2 meV per Fe higher. An order that turns over less often, as with two layers up and two down, or unevenly, as with one spin in four, lies closer to parallel spins, at +5.9 meV per Fe with the full k-points, but isn't counted as the best other state. The list leaves out further states, from +81 up."]}}